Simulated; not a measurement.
{"formula": "AgMg2InTe4", "space_group": "I-42m", "property": "surface energy and band edges", "of": {"face": "(1 1 0)", "terminations": ["Mg2Te2, with AgInTe2 at 2.29 Å beneath it as cut", "AgInTe2, with Mg2Te2 at 2.29 Å beneath it as cut"]}, "method": {"name": "r²SCAN+rVV10 on a slab, with HSE06 for the band edges that are marked so", "program": "dft", "known_error": "In our tests on ten faces, ionisation energies were on average 0.4 eV off in HSE06 and 0.8 in r²SCAN, and up to 1.1 and 1.7 too low (MgO), and seven faces' affinities 0.3 and 0.4 eV off on average, and up to 0.9 and 1.2; the surface energy is untested."}, "notes": ["The cut breaks 3.4 Mg–Te (2.78 Å), 1.7 Ag–Te (2.79 Å) and 1.7 In–Te (2.80 Å) bonds per nm², for the two new faces together.", "The slab's two sides differ, so its energy and stress are their means, and any pair of numbers is in the order of the terminations.", "The slab is bare and stoichiometric. A learned potential (PET-OMat) chose its cut and starting positions, from which r²SCAN+rVV10 relaxed it, with its middle held. A reconstruction may have been missed.", "The remaining notes are on the crystal's structure and ground state.", "r²SCAN+rVV10 puts Cu's and Ag's filled d levels too high, so such a compound's gap is typically 0.6 to 1.1 eV too narrow, and can close.", "With spin–orbit coupling a gap in r²SCAN+rVV10 is usually too narrow, so it needn't be nearer the real one than the gap without."], "structure": {"cell": {"a": 6.484, "c": 12.718}, "sites": [["Ag", "2a", 0, 0, 0], ["Mg", "4d", 0, 0.5, 0.25], ["In", "2b", 0, 0, 0.5], ["Te", "8i", 0.2496, 0.2496, 0.1259]], "relaxed_in": "r²SCAN+rVV10", "starting_structure": "a calculated one from the Alexandria database", "slab": {"atoms": 40, "thickness_A": 22.9, "surface_cell": {"a": 7.84, "b": 7.84, "gamma": 108.4}}}, "values": {"mean_surface_energy_J_per_m2": 0.43, "ionisation_energy_eV": [5.72, 5.71], "electron_affinity_eV": [4.07, 4.05], "ionisation_energy_hse06_eV": [6.0, 5.95], "electron_affinity_hse06_eV": [3.94, 3.9], "mean_tensile_surface_stress_averaged_over_directions_N_per_m": 0.3, "outer_atoms_move_out_from_slab_middle_A": [{"Te": {"least": 0.05, "greatest": 0.47}, "Mg": -0.59}, {"Te": 0.19, "Ag": -0.68, "In": -0.62}]}, "ground_state": {"method": "r²SCAN+rVV10", "program": "dft", "energy_above_hull_meV_per_atom": 9, "magnetic_order": "none"}, "notes_on_the_results": {"notes": ["The values leave out spin–orbit coupling, which takes the crystal's gap from 1.65 to 1.43 eV, and can move both band edges."]}, "run_times": {"this_property": ["The learned potential PET-OMat, first guess at the structure, which DFT may not use (8 atoms): 10 s on 4 vCPUs (Intel Xeon).", "The learned potential PET-OMat, screening and relaxations of candidate slabs, 3 runs (at most 128 atoms): from 53 s (1 face) to 6.0 min (13 faces) on 16 vCPUs (AMD EPYC), summing to 7.9 min.", "r²SCAN+rVV10 single point, 7 runs (cell with vacuum): from 18 s (48 atoms, 2 k-points) to 82 s (64 atoms, 8 k-points) on 16 vCPUs (AMD EPYC), summing to 4.2 min.", "r²SCAN+rVV10 single point, 6 runs: from 15 s (8 atoms, 54 k-points) to 96 s (16 atoms, 16 k-points, cell with vacuum) on 4 vCPUs, summing to 5.5 min.", "r²SCAN+rVV10 relaxation in a fixed cell, 6 runs (cell with vacuum): from 11 s (16 atoms, 9 k-points, 4 steps) to 84 s (64 atoms, 6 k-points, 4 steps) on 16 vCPUs (AMD EPYC), summing to 4.8 min.", "r²SCAN+rVV10 single point with band energies, 3 runs (cell with vacuum): from 29 s (24 atoms, 16 k-points, bands at 16 k-points) to 3.4 min (64 atoms, 8 k-points, bands at 14 k-points) on 16 vCPUs (AMD EPYC), summing to 4.8 min.", "r²SCAN+rVV10 single point with band energies (8 atoms, 32 k-points, bands at 1 k-point): 11 s on 4 vCPUs (AMD EPYC).", "HSE06 single point with band energies (8 atoms, 32 k-points, bands at 1 k-point): 38 s on 16 vCPUs (Intel Xeon).", "HSE06 single point, 2 runs (4 k-points, cell with vacuum): 3.7 min (16 atoms) and 5.7 min (24 atoms) on 16 vCPUs (AMD EPYC).", "HSE06 single point (48 atoms, 2 k-points, cell with vacuum): 36 min on 32 vCPUs (AMD EPYC).", "Together these used 28 vCPU-hours.", "These runs were for 3 cuts of its faces together."]}}